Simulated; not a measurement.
{"title": "The resistivity that dilute S adds to RuAl", "method": "Plane-wave PAW DFT in our DFT code, at 570 eV with a Fermi–Dirac smearing of 0.1 eV. In a small cell of 64 sites, r²SCAN relaxed each defect from one or more shaken starts with no symmetry, and the lowest end was searched for lower electronic and magnetic states in each functional but LAK, which is run without spin, and only where r²SCAN finds no moment. A moment that gains under 0.01 eV is dropped. That form, and up to two within 0.2 eV of it, were then relaxed with their symmetry held in a large cell of 216 sites at the crystal's own lattice, which chose between them. The resistivity is that of a lone defect in the infinite metal, to all orders in the large cell's self-consistent potential (on 3×3×3 k-points), and is averaged over its equivalent sites and orientations. One at.% is one defect for each 100 of the crystal's atoms. At the Ru site, a separate search in that small cell began with the guest in holes beside the empty site, or in the place of an unlike neighbour that had moved onto it. A few of its lowest new ends were further starts, and were ranked in the large cell too. One is taken if it's lower by about 0.02 eV or more. At the Ru site, a lower form of another sort, with the guest well off that site or a host atom off its own, is given separately, as a pair. Its gain is from the final runs, while the energies of the next lowest ends are the relaxations', so the two can differ. PBEsol, RPBE and LAK take the same structure, scaled to their own volume of the crystal. It's the cold, dilute limit, with no phonons, clusters or Kondo effect, and with no spin–orbit coupling unless that is named.", "our tests": "In our r²SCAN tests on about ten symmetric defects in six good metals, a denser mesh or a smearing of 0.04 eV changed the resistivity by at most 2%, and a cell of half the size by at most 4% (or 5% for one very weak scatterer). On 28 impurities' places, about twice as many fresh starts of the same kinds found nothing lower by more than about 0.01 eV, but other kinds of start often did. The functionals' spread is no bound on the error. Every guest between the sites also had a separate search, which began with it in a host atom's place. That found a lower form for about one in twelve, all in compounds, and their records give that form or tell of it. About half of all the guests between the sites also had a wider search in VASP, which led to a form lower than ours for about 4% of them, so some of the rest probably have one too. Where H, B, C, N, O, F, P, S, Cl or Ar stands for a host atom, it was also searched from farther off that site. That found a lower form or pair at about one site in five, as their records say. Other guests had that search only in a few roomy hosts. About 600 of the searched sites also had a wider search in VASP, which led to a still lower form or pair at about 4% of them, so some of the rest probably have one too.", "lab check": "This method passed its lab check on elemental metals. The main method differed from the measured residual resistivities of 67 solutes and vacancies, in 12 elemental metals, by 30% on average, where our limit for passing is 35%. The 6 vacancies were off by a factor of 1.6 on average (5 too high), and the 12 solutes in cobalt by a factor of 1.6 on average (11 too low). The worst was a magnetic solute, too low by a factor of 4.9 in r²SCAN, but within a quarter in three other functionals. The main method differed from 6 less certain values, among them Ru's only two, by a factor of 2.3 on average. We found no measurement for Rh, Ir or a compound.", "host": {"formula": "RuAl", "structure": "CsCl type", "space group": "Pm-3m (221)", "a, b and c in r²SCAN, Å": [2.984, 2.984, 2.984]}, "defects": [{"defect": "S between the sites", "the added resistivity in the dilute limit, in µΩ·cm per at.%, as a mean over directions": {"r²SCAN": 4.88, "PBEsol": 4.84, "RPBE": 4.87, "LAK": 4.95}, "the methods' range, as % of their mean": 2, "that resistivity from the small cell, in r²SCAN": {"relaxed": 4.93}, "the relaxed defect, in r²SCAN": {"nearest atoms' distances from it, Å (and those of their sites in the perfect crystal)": ["2 Al at 2.10 (1.49)", "4 Ru at 2.21 (2.11)"], "largest move of a host atom, Å": 0.61, "swelling of the crystal at a fixed number of sites, Å³, from the stress": 21.1, "Bader charge, e": -1.29, "host atoms' median Bader charges, e": {"Ru": -2.12, "Al": 2.12}}, "search": {"starts": 4, "of which ended in this form": 4}, "doubts": ["Some of these results are doubtful; see the notes after them."], "notes_on_the_results": {"doubts": ["Its r²SCAN energy of formation is about 0.3 eV lower than in the small cell, and so may not have converged."]}}, {"defect": "S on the Ru site", "the added resistivity in the dilute limit, in µΩ·cm per at.%, as a mean over directions": {"r²SCAN": 12.5, "PBEsol": 12.5, "RPBE": 12.7, "LAK": 12.6}, "the methods' range, as % of their mean": 2, "that resistivity from the small cell, in r²SCAN": {"relaxed": 12.9, "with the host's atoms left on their sites": 11.5}, "the relaxed defect, in r²SCAN": {"nearest atoms' distances from it, Å (and those of their sites in the perfect crystal)": ["1 Al at 2.34 (2.02)", "3 Ru at 2.56 (2.70)", "3 Al at 2.62 (2.45)", "3 Al at 2.91 (2.82)"], "largest move of a host atom, Å": 0.32, "distance from the site's middle, Å": 0.57, "swelling of the crystal at a fixed number of sites, Å³, from the stress": 5.2, "Bader charge, e": -1.2, "host atoms' median Bader charges, e": {"Ru": -2.12, "Al": 2.12}}, "search": {"starts": 2, "of which ended in this form": 2}, "notes_on_the_results": {"doubts": ["In r²SCAN it's only metastable, since the same atoms are 0.45 eV lower as a pair: S on one of Al's sites, near Al on the Ru site."]}}, {"defect": "S on the Al site", "the added resistivity in the dilute limit, in µΩ·cm per at.%, as a mean over directions": {"r²SCAN": 2.94, "PBEsol": 2.74, "RPBE": 2.85, "LAK": 3.37}, "the methods' range, as % of their mean": 21, "that resistivity from the small cell, in r²SCAN": {"relaxed": 3.08, "with the host's atoms left on their sites": 1.09}, "the relaxed defect, in r²SCAN": {"nearest atoms' distances from it, Å (and those of their sites in the perfect crystal)": ["8 Ru at 2.47 (2.58)"], "largest move of a host atom, Å": 0.12, "swelling of the crystal at a fixed number of sites, Å³, from the stress": -2.4, "Bader charge, e": -0.6, "host atoms' median Bader charges, e": {"Ru": -2.12, "Al": 2.12}}, "search": {"starts": 2, "of which ended in this form": 2}}], "lower pairs": [{"defect": "S on one of Al's sites, near Al on the Ru site", "the added resistivity in the dilute limit, in µΩ·cm per at.%, as a mean over directions": {"r²SCAN": 10.8, "PBEsol": 10.8, "RPBE": 11.0, "LAK": 10.9}, "the methods' range, as % of their mean": 2, "its energy less that of S on the Ru site, which has the same atoms, eV": {"r²SCAN": -0.45, "PBEsol": -0.44, "RPBE": -0.19}, "that resistivity from the small cell, in r²SCAN": {"relaxed": 10.4}, "the relaxed defect, in r²SCAN": {"nearest atoms' distances from it, Å (and those of their sites in the perfect crystal)": ["1 Ru at 2.28 (2.32)", "3 Ru at 2.41 (2.51)", "3 Ru at 2.47 (2.68)"], "largest move of a host atom, Å": 2.61, "distance from the site's middle, Å": 2.84, "its distance from the nearest site, which is Al's, Å": 0.26, "host atoms that moved over 1 Å": ["Al by 2.61 Å, to 0.02 Å from the nearest site, which is Ru's"], "swelling of the crystal at a fixed number of sites, Å³, from the stress": 1.3, "Bader charge, e": -0.65, "host atoms' median Bader charges, e": {"Ru": -2.12, "Al": 2.12}}, "search": {"starts": 3, "of which ended in this form": 1, "next lowest ends, in r²SCAN": [{"eV higher, in the large cell": 0.4, "nearest atoms": {"Al": 7, "Ru": 3}, "shortest distance, Å": 2.34}]}, "doubts": ["Some of these results are doubtful; see the notes after them."], "notes_on_the_results": {"doubts": ["Its r²SCAN energy of formation is about 0.3 eV lower than in the small cell, and so may not have converged."]}}], "where it sits": {"about": "Each place's energy over the lowest one's, in eV, with any host atom that it replaces returned to the crystal. Vibrations are left out, and this doesn't say how much dissolves. Those of the lower pairs that have a displaced host atom are left out of all this, and can be the lowest near a bound. The energies depend on the host's chemical potentials, and are given at the two outer bounds, where one of its own point defects costs nothing. A compound that forms a second phase first can stop an eV or more short of either. A functional is left out if those defects lack it, or if in it they would form by themselves. A place that is lowest at both bounds is lowest at any composition, and otherwise these don't settle it.", "at the bound that is rich in Ru": {"between the sites": {"r²SCAN": 2.96, "PBEsol": 3.24, "RPBE": 2.71}, "on the Ru site": {"r²SCAN": 2.13, "PBEsol": 2.53, "RPBE": 2.04}, "on the Al site": {"r²SCAN": 0.0, "PBEsol": 0.0, "RPBE": 0.0}}, "at the bound that is rich in Al": {"between the sites": {"r²SCAN": 2.01, "PBEsol": 2.11, "RPBE": 1.71}, "on the Ru site": {"r²SCAN": 0.23, "PBEsol": 0.26, "RPBE": 0.0}, "on the Al site": {"r²SCAN": 0.0, "PBEsol": 0.0, "RPBE": 0.04}}, "halfway between those": {"between the sites": {"r²SCAN": 2.48, "PBEsol": 2.68, "RPBE": 2.19}, "on the Ru site": {"r²SCAN": 1.18, "PBEsol": 1.39, "RPBE": 1.0}, "on the Al site": {"r²SCAN": 0.0, "PBEsol": 0.0, "RPBE": 0.0}}}, "series": ["The resistivity of S between the sites in conductors for wiring", "The resistivity of foreign atoms between the sites of RuAl", "The resistivity of S in place of an atom in conductors for wiring", "The resistivity of foreign atoms on the Ru site of RuAl", "The resistivity of foreign atoms on the Al site of RuAl", "The resistivity of S paired with a vacancy or a displaced atom in conductors for wiring"], "structures, in r²SCAN": {"crystal": {"primitive vectors, Å": [[2.9836, 0.0, 0.0], [0.0, 2.9836, 0.0], [0.0, 0.0, 2.9836]], "atoms, Å": ["Ru 0 0 0", "Al 1.4918 1.4918 1.4918"], "supercell, in primitive vectors": [[3, 3, 3], [-3, 3, -3], [-3, -3, 3]]}, "S between the sites": {"place in the crystal, Å": [0.0, 1.492, 1.492], "nearest atoms, from there": ["S 0 0 0", "Al -2.104 0 0", "Al 2.104 0 0", "Ru 0 -1.564 -1.564", "Ru 0 -1.564 1.564", "Ru 0 1.564 -1.564", "Ru 0 1.564 1.564", "Al -1.561 0 2.992", "Al -1.561 2.992 0", "Al 1.561 0 2.992", "Al 1.561 0 -2.992", "Al 1.561 2.992 0", "Al 1.561 -2.992 0", "Al -1.561 -2.992 0", "Al -1.561 0 -2.992", "Ru 3.071 -1.543 -1.543", "Ru 3.071 1.543 -1.543", "Ru 3.071 -1.543 1.543", "Ru -3.071 -1.543 -1.543", "Ru -3.071 -1.543 1.543", "Ru -3.071 1.543 -1.543", "Ru -3.071 1.543 1.543", "Ru 3.071 1.543 1.543"]}, "S on the Ru site": {"place in the crystal, Å": [0.0, 0.0, 0.0], "nearest atoms, from there": ["S 0.328 0.328 0.328", "Al -1.519 -1.519 -1.519", "Al 1.529 -1.548 -1.548", "Al -1.548 -1.548 1.529", "Al -1.548 1.529 -1.548", "Al -1.612 1.577 1.577", "Al 1.577 1.577 -1.612", "Al 1.577 -1.612 1.577", "Ru 2.852 0.033 0.033", "Ru 0.033 0.033 2.852", "Ru 0.033 2.852 0.033", "Al 1.678 1.678 1.678", "Ru -3.012 0.003 0.003", "Ru 0.003 0.003 -3.012", "Ru 0.003 -3.012 0.003", "Ru -0.004 -2.969 -2.969", "Ru -2.969 -2.969 -0.004", "Ru -2.969 -0.004 -2.969", "Ru -0.006 2.961 -2.987", "Ru -0.006 -2.987 2.961", "Ru 2.961 -2.987 -0.006", "Ru 2.961 -0.006 -2.987", "Ru -2.987 -0.006 2.961", "Ru -2.987 2.961 -0.006", "Ru 2.999 2.999 -0.008", "Ru 2.999 -0.008 2.999", "Ru -0.008 2.999 2.999"]}, "S on the Al site": {"place in the crystal, Å": [1.492, 1.492, 1.492], "nearest atoms, from there": ["S 0 0 0", "Ru 1.423 -1.423 -1.423", "Ru 1.423 1.423 -1.423", "Ru 1.423 -1.423 1.423", "Ru -1.423 -1.423 -1.423", "Ru -1.423 -1.423 1.423", "Ru -1.423 1.423 -1.423", "Ru -1.423 1.423 1.423", "Ru 1.423 1.423 1.423", "Al 3.1 0 0", "Al -3.1 0 0", "Al 0 0 3.1", "Al 0 0 -3.1", "Al 0 3.1 0", "Al 0 -3.1 0", "Al 0 2.971 -2.971", "Al 0 -2.971 2.971", "Al 0 -2.971 -2.971", "Al 2.971 2.971 0", "Al 2.971 -2.971 0", "Al 2.971 0 2.971", "Al 2.971 0 -2.971", "Al -2.971 0 2.971", "Al -2.971 2.971 0", "Al 0 2.971 2.971", "Al -2.971 -2.971 0", "Al -2.971 0 -2.971"]}, "S on one of Al's sites, near Al on the Ru site": {"place of the site that lost its atom, Å": [0.0, 0.0, 0.0], "nearest atoms, from there": ["Al -0.013 0.013 0.013", "Al 1.568 1.568 1.568", "Al -1.568 -1.568 1.568", "Al -1.568 1.568 -1.568", "Al -1.577 1.577 1.577", "Al 1.552 1.652 -1.552", "Al 1.552 -1.552 1.652", "Al -1.652 -1.552 -1.552", "Ru 2.751 -0.078 -0.078", "Ru 0.078 -0.078 -2.751", "Ru 0.078 -2.751 -0.078", "S 1.642 -1.642 -1.642", "Ru -2.897 0.014 0.014", "Ru -0.014 0.014 2.897", "Ru -0.014 2.897 0.014", "Ru 0.067 -2.935 -2.935", "Ru 2.935 -2.935 -0.067", "Ru 2.935 -0.067 -2.935", "Ru -0.008 2.981 -2.994", "Ru -0.008 -2.994 2.981", "Ru 2.994 2.981 0.008", "Ru 2.994 0.008 2.981", "Ru -2.981 -2.994 0.008", "Ru -2.981 0.008 -2.994", "Ru -2.993 -0.001 2.993", "Ru -2.993 2.993 -0.001", "Ru 0.001 2.993 2.993", "Al 1.488 -4.579 -1.488", "Al 1.488 -1.488 -4.579", "Al 4.579 -1.488 -1.488", "Ru 2.958 -2.958 -2.958"]}}, "run_times": ["r²SCAN relaxation of the perfect crystal in our DFT code (2 atoms): 7 s on 8 vCPUs (AMD EPYC).", "r²SCAN relaxations from several starts, without symmetry, in our DFT code, 4 runs (64 to 65 atoms): 356 to 1,149 s each on 16 vCPUs (AMD EPYC, Intel Xeon).", "r²SCAN search for lower electronic states in our DFT code, 4 runs (64 to 65 atoms): 179 to 1,033 s each on 16 vCPUs (AMD EPYC, Intel Xeon 6975P-C).", "PBEsol stresses of the perfect crystal, for its volume, in our DFT code (2 atoms): 9 s on 8 vCPUs (AMD EPYC).", "PBEsol search for lower electronic states in our DFT code, 4 runs (64 to 65 atoms): 91 to 495 s each on 16 vCPUs (AMD EPYC, Intel Xeon, Intel Xeon 6975P-C).", "RPBE stresses of the perfect crystal, for its volume, in our DFT code (2 atoms): 11 s on 8 vCPUs (AMD EPYC).", "RPBE search for lower electronic states in our DFT code, 4 runs (64 to 65 atoms): 92 to 390 s each on 16 vCPUs (AMD EPYC, Intel Xeon, Intel Xeon 6975P-C).", "r²SCAN relaxation in our DFT code, 4 runs (216 to 217 atoms): 79 to 621 s each on 16 vCPUs (AMD EPYC, Intel Xeon Platinum 8488C).", "r²SCAN residual resistivity in our DFT code, 10 runs (64 to 217 atoms): 44 to 741 s each on 16 vCPUs (AMD EPYC, Intel Xeon, Intel Xeon 6975P-C).", "PBEsol residual resistivity in our DFT code, 4 runs (216 to 217 atoms): 216 to 476 s each on 16 vCPUs (AMD EPYC, Intel Xeon, Intel Xeon 6975P-C).", "RPBE residual resistivity in our DFT code, 4 runs (216 to 217 atoms): 259 to 856 s each on 16 vCPUs (AMD EPYC, Intel Xeon, Intel Xeon 6975P-C).", "LAK stresses of the perfect crystal, for its volume, in our DFT code (2 atoms): 10 s on 8 vCPUs (AMD EPYC).", "LAK residual resistivity in our DFT code, 4 runs (216 to 217 atoms): 251 to 457 s each on 16 vCPUs (AMD EPYC, Intel Xeon, Intel Xeon 6975P-C).", "r²SCAN single point on the perfect supercell in our DFT code, 2 runs (64 to 216 atoms): 7 to 19 s each on 16 vCPUs (AMD EPYC).", "PBEsol single point on the perfect supercell in our DFT code (216 atoms): 16 s on 16 vCPUs (AMD EPYC).", "RPBE single point on the perfect supercell in our DFT code (216 atoms): 19 s on 16 vCPUs (AMD EPYC).", "r²SCAN stresses of the perfect crystal, for its volume, in our DFT code (2 atoms): 10 s on 8 vCPUs (AMD EPYC)."]}